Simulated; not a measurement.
{"formula": "LiYAuAl", "space_group": "F-43m", "property": "band gap", "method": {"name": "HSE06, without phonons or spin–orbit coupling, but for the values that name the coupling", "program": "dft", "known_error": "In our tests on 27 semiconductors to which it gave under 1 eV, HSE06 missed the measured gap by 0.2 eV on average."}, "notes": ["HSE06's band edges were sought on its k-mesh, at points where the ground state's bands lie at or near their edges, and where its own levels pointed to a narrower gap. So a place that symmetry doesn't fix is usually taken from those bands, and is only rough.", "The change that spin–orbit coupling makes to the gap is from HSE06 made self-consistent with it.", "Coordinates of k are in the reciprocal axes of the conventional cell."], "values": {"band_gap_eV": 0.41, "gap_type": "indirect", "valence_top_at": "near k = (0.31, 0.31, 0)", "conduction_bottom_at": "X", "least_direct_gap_eV": 1.41, "least_direct_gap_at": "near k = (0.31, 0.31, 0)", "band_gap_with_spin_orbit_eV": 0.45, "least_direct_gap_with_spin_orbit_eV": 1.36}, "structure": {"cell": {"a": 6.663}, "sites": [["Li", "4a", 0, 0, 0], ["Y", "4c", 0.25, 0.25, 0.25], ["Au", "4b", 0.5, 0.5, 0.5], ["Al", "4d", 0.75, 0.75, 0.75]], "relaxed_in": "r²SCAN", "starting_structure": "a calculated one from the Open Quantum Materials Database"}, "ground_state": {"method": "r²SCAN", "program": "dft", "energy_above_hull_meV_per_atom": 0, "band_gap_eV": 0.32, "band_gap_with_spin_orbit_eV": 0.36, "magnetic_order": "none"}, "run_times": {"this_property": ["HSE06 single point with band energies, 2 runs (4 atoms, bands at 1 k-point): 3 s (4×4×4 k-mesh) and 9 s (6×6×6 k-mesh) on 16 vCPUs.", "HSE06+SOC single point with band energies (4 atoms, 4×4×4 k-mesh, bands at 1 k-point): 10 s on 16 vCPUs (AMD EPYC).", "Together these used 5.9 vCPU-minutes."]}}